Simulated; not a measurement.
{"formula": "CeMgPt", "space_group": "P-62m", "property": "relaxed structure and formation energy", "method": {"name": "r²SCAN", "program": "our DFT code", "known_error": "On alloys and other crystals with few anions or none in our tests, it missed measured formation enthalpies by 0.05 eV per atom and volumes by 1.5% on average."}, "notes": ["A learned potential took the relaxation's first steps, and DFT finished it. No distortion of lower symmetry was looked for, except any that an order of spins or orbitals brings, so the crystal may be unstable against one.", "The values with spin–orbit coupling rest on a further run, with no atom moved and the spins started along c. All the others leave it out. In our tests on six compounds, our DFT code and VASP differed by 0.01 eV per atom on average in the coupling's effect on the formation energy.", "The hull is built from a list of measured and predicted phases of these elements, in the same method. Most of those were relaxed by a learned potential and then loosely by DFT, which in a few left the potential's cell as it was.", "In our tests the cohesive energies of 22 transition metals missed by 0.4 eV per atom on average, and a compound carries its elements' errors in proportion.", "The states at the Fermi level are averaged over about 0.1 eV.", "A label such as Pt1 counts that element's sites, in the structure's order.", "The formation energy is relative to fcc Ce, hcp Mg and fcc Pt.", "r²SCAN leaves the 4f electron of trivalent Ce at the Fermi level, which can make an insulator a metal. A partly filled 4f shell has several states in r²SCAN, and a calculation can end in one that is up to 0.1 eV per atom above the lowest.", "r²SCAN can give a metal moments that are too large, or that the real one lacks, and can choose the wrong order.", "The moment on Ce is the spin alone, without the orbital moment, which opposes the spin and is usually larger."], "caution": "Some of these results are doubtful; see the notes after them.", "structure": {"cell": {"a": 7.594, "c": 4.099}, "sites": [["Ce", "3f", 0.4158, 0, 0], ["Mg", "3g", 0.7637, 0, 0.5], ["Pt", "1a", 0, 0, 0], ["Pt", "2d", "1/3", "2/3", 0.5]], "relaxed_in": "r²SCAN", "before_relaxation": {"source": "a measured one from the Crystallography Open Database", "space_group": "P-62m", "cell": {"a": 7.55, "c": 4.138}, "sites": [["Ce", "3f", 0.4144, 0, 0], ["Mg", "3g", 0.7612, 0, 0.5], ["Pt", "1a", 0, 0, 0], ["Pt", "2d", "1/3", "2/3", 0.5]]}}, "values": {"formation_energy_eV_per_atom": -0.916, "energy_above_hull_meV_per_atom": 0, "cohesive_energy_eV_per_atom": 4.7, "band_gap_eV": 0.0, "states_at_fermi_level_per_eV_per_atom": 1.15, "unenhanced_sommerfeld_coefficient_mJ_per_K2_per_mol_of_atoms": 2.72, "density_g_per_cm3": 8.75, "volume_Å3_per_atom": 22.74, "magnetic_order": "ferromagnetic", "kind_of_order_is_decided_in_this_method": false, "net_moment_μB_per_formula_unit": 1.21, "formation_energy_with_spin_orbit_eV_per_atom": -0.896, "band_gap_with_spin_orbit_eV": 0.0, "states_at_fermi_level_with_spin_orbit_per_eV_per_atom": 1.27, "dimensions_of_bonding": 3, "is_polar": false, "nearest_neighbours_Å": {"Mg–Pt": 2.72, "Ce–Pt": 3.07}, "neighbours": {"Ce": "5 Pt (4 at 3.07 and 1 at 3.16 Å), 6 Mg (2 at 3.34 and 4 at 3.42 Å) and 4 Ce at 3.96 Å", "Mg": "4 Pt (2 at 2.72 and 2 at 2.97 Å), 2 Mg at 3.11 Å and 6 Ce (2 at 3.34 and 4 at 3.42 Å)", "Pt1": "6 Mg at 2.72 Å and 3 Ce at 3.16 Å", "Pt2": "3 Mg at 2.97 Å and 6 Ce at 3.07 Å"}, "lowest_mixture_of_other_formulas": [{"formula": "CeMg2Pt", "space_group": "Cmcm", "share_of_atoms": 0.667, "formation_energy_eV_per_atom": -0.703, "structure_is_from": "Alexandria"}, {"formula": "CePt", "space_group": "Cmcm", "share_of_atoms": 0.333, "formation_energy_eV_per_atom": -1.208, "structure_is_from": "the Materials Project"}], "energy_above_that_mixture_meV_per_atom": -44}, "measured": ["Measured at an unlisted temperature: a = 7.550 Å and c = 4.138 Å (Gibson et al., Journal of Physics: Condensed Matter 14, 5173, 2002; COD 1534567). The relaxed volume is 0.2% larger. In the measured cell, the relaxed fractional coordinates put every atom within 0.02 Å of its measured place.", "Measured: volume 22.70 Å³/atom (diffraction)."], "notes_on_the_results": {"notes": ["Another structure of this formula, one built by analogy with a form of CePtZn, in space group Pnma, lies 4 meV per atom above the crystal, which counts as a tie, and has nearly the same volume.", "The relaxed crystal is itself among the listed phases, one from the Materials Project, and the Materials Project or the COD lists a sample in its space group.", "The magnetic order is undecided, since the lowest states are too close to rank with confidence."]}, "run_times": {"relaxation_and_ground_state": ["Our DFT code, r²SCAN single point, 6 runs (9 atoms): from 74 s (54 k-points, spin-polarised) to 7.7 min (270 k-points, spin-polarised, light settings) on 4 vCPUs, summing to 23 min.", "Our DFT code, r²SCAN single point, 10 runs (spin-polarised): from 91 s (18 atoms, 135 k-points, light settings) to 35 min (18 atoms, 180 k-points, light settings) on 16 vCPUs, summing to 3.6 h.", "Our DFT code, r²SCAN single point (18 atoms, 224 k-points, spin-polarised): 18 min on 32 vCPUs (AMD EPYC).", "Our DFT code, r²SCAN relaxation (9 atoms, 225 k-points, spin-polarised, 7 steps): 3.0 min on 16 vCPUs (AMD EPYC).", "Our DFT code, r²SCAN relaxation, 3 runs (18 atoms, spin-polarised, 4 steps): from 37 min (135 k-points) to 59 min (224 k-points) on 32 vCPUs, summing to 2.3 h.", "Our DFT code, r²SCAN relaxation, with its SCF unconverged, 3 runs (18 atoms, spin-polarised): from 7.5 min (135 k-points) to 23 min (224 k-points) on 16 vCPUs, summing to 43 min.", "Our DFT code, r²SCAN single point, with its SCF unconverged (18 atoms, 224 k-points, spin-polarised): 21 min on 16 vCPUs (AMD EPYC).", "Our DFT code, r²SCAN single point with band energies (9 atoms, 448 k-points, bands at 324 k-points, spin-polarised): 27 min on 16 vCPUs (AMD EPYC).", "Our DFT code, r²SCAN single point with density of states (9 atoms, 96 k-points, 768-point k-mesh for the density of states, spin-polarised): 2.5 min on 16 vCPUs (AMD EPYC).", "Our DFT code, r²SCAN+SOC single point with density of states, with its SCF unconverged (9 atoms, 96 k-points, 768-point k-mesh for the density of states): 97 min on 16 vCPUs (Intel Xeon).", "Our DFT code, r²SCAN+SOC single point with density of states (9 atoms, 96 k-points, 768-point k-mesh for the density of states): 32 min on 32 vCPUs (AMD EPYC).", "Together these used 210 vCPU-hours."]}}